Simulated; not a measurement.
{"material": "amorphous SiO₂/largely crystalline HfO₂ with an oxide layer of 50% Gd and 50% Nb", "family": "dipole layers between amorphous silica and largely crystalline hafnia", "design": {"dopant": "Nb", "codopant": "Gd", "share": 50}, "added_cations_1e14_per_cm2": {"Gd": 3.63, "Nb": 3.63}, "method": "Learned potentials made this structure. NEP89 quenched the two films, and PET-MAD relaxed them, and then, with every mass set to 25 u, melted the middle of the stack at 5000 K, held it at 3200 K for 4.5 ps, cooled it to 1400 K in 9 ps and then to 100 K, and relaxed it. r²SCAN in VASP at 420 eV (PAW, Γ point, dipole correction) then relaxed it for up to 12 steps, towards 0.12 eV/Å. Atoms tagged 0 stayed where the potentials put them, and those tagged 2 moved as one body. A threshold shift is the vacuum step of a blank, which is the same stack with a layer of HfO₂, less this stack's. The learned potential is poor for open 4f shells, so it melted Y in place of Gd, and only the DFT relaxation tells the two apart. There Gd is trivalent, with its 4f electrons held in the core, so their levels are left out of the gap. Our DFT code has no PAW file of Eu, Gd or Yb with 4f in the core, so VASP calculated these cells. The undoped ones are our DFT code's.", "check_against_measurements": "This method missed its check: for six elements, differences between mean shifts were 0.32 V off, where 0.25 was allowed and predicting no change gives 0.44. That supports a large change's direction, and not its size. The other quantities are unchecked. Measured with Gd alone, in other stacks: about −0.35 V from a cap of unknown dose, though +0.11 V without the gate's silicon overlayer (Caraveo-Frescas et al., Applied Physics Letters, 2012). No measured shift was compared for Nb.", "limits": "There is no silicon channel, gate metal or fixed charge, and the layer was put at the interface by hand. The potentials have no explicit long-range electrostatics. PET-MAD's energies favour large dipoles more than r²SCAN's do, so it probably exaggerates differences between layers. The slab's free faces can set its gap. The melt's height is fixed by an assumed volume for each oxide, which the added thickness mostly repeats.", "note": "This is one small glass. Its step scatters from glass to glass by 0.6 to 1.2 V, depending on the layer, so only the mean of many is a prediction. A state's shares are of its weight inside VASP's PAW spheres, and another division would give other shares.", "zero_of_the_shifts": "The blank only adds HfO₂ to HfO₂, which should shift nothing, yet its vacuum step lies 0.26 ± 0.05 V from that of the stack with no layer, for an unknown cause. So the zero of these shifts is unsure by about that much, and those from the blank were mostly more negative than the measured ones. This layer's mean shift is negative from the blank and positive from the stack with no layer, so the calculation doesn't show which way it moves a threshold.", "threshold_shift_of_all_cells_V": {"mean": -0.213, "standard_error": 0.074, "cells": 127, "mean_from_the_stack_with_no_layer": 0.05}, "r2SCAN": {"vacuum_step_hafnia_less_silica_eV": -1.431, "slab_gap_eV": 3.48, "highest_filled_state_shares": {"O": 0.97, "Si": 0.01, "Hf": 0.0, "Gd": 0.01, "Nb": 0.01}, "lowest_empty_state_shares": {"O": 0.15, "Si": 0.0, "Hf": 0.08, "Gd": 0.0, "Nb": 0.77}, "threshold_shift_V": 0.329, "largest_force_left_eV_per_angstrom": 0.426, "dopants": {"Gd": {"effective_coordination_number": 5.06, "oxygen_bond_angstrom": 2.269, "share_of_its_oxygens_on_Si": 0.45, "share_of_its_oxygens_on_Hf": 0.45}, "Nb": {"effective_coordination_number": 5.14, "oxygen_bond_angstrom": 1.965, "share_of_its_oxygens_on_Si": 0.14, "share_of_its_oxygens_on_Hf": 0.68}}, "Si_O_Si_bridges": 43, "oxygens_on_one_Si": 10, "O_O_bonds": 0}, "structure_from_the_learned_potentials": {"cell_angstrom": [10.5, 10.5, 29.0], "elements": "O Si O Si O O Si Si O Si O Si O O O O Si O O O O Si Si O O O Si O O O O O Si O O O O Si O O O O Si O O Si Si Si O O O Si O O Si O O O O O O Si Si O O O O O Si Si Si Si O O O O O Hf O Hf O Hf O O O O Hf O O O Hf O O O Hf Hf O O O O O Hf O O O Hf O O O O O Hf Hf Hf Hf Hf Hf O O Hf O O O O Hf Hf O Hf O O Hf O Hf O O O O Hf Hf Hf O O O O O O O O O Gd O O Nb Gd O O Nb Nb O Gd O O O O O Gd O Nb", "tags": "110001111000001110101000011001101010100010010100000011001001111111111100121211121111221212211211111221221222122112122122212212122222111122121211111111111111111111111111", "positions_angstrom": [[0.278, 5.565, 18.411], [7.199, 2.52, 12.81], [5.775, 4.204, 5.296], [0.482, 7.724, 5.94], [7.397, 4.171, 7.306], [2.816, 3.73, 9.757], [5.706, 0.927, 9.675], [2.868, 9.405, 12.376], [6.14, 3.609, 12.196], [7.151, 4.893, 5.859], [1.87, 5.605, 8.175], [2.647, 4.184, 8.185], [4.549, 8.046, 6.197], [10.038, 4.964, 7.171], [6.568, 2.266, 9.271], [5.927, 5.817, 10.649], [5.891, 7.03, 9.625], [0.224, 9.252, 5.395], [7.381, 7.758, 9.624], [6.677, 8.81, 7.31], [5.259, 1.036, 11.183], [1.114, 0.074, 5.848], [10.056, 5.0, 5.54], [2.691, 8.866, 8.101], [0.391, 0.531, 7.216], [10.322, 7.022, 14.291], [2.589, 4.129, 11.349], [0.072, 7.45, 7.515], [1.223, 1.496, 5.067], [10.136, 5.947, 9.668], [0.226, 1.378, 12.029], [8.544, 4.627, 5.035], [3.631, 9.329, 9.388], [0.797, 4.043, 5.059], [2.322, 2.88, 12.353], [3.434, 2.932, 5.351], [6.885, 10.218, 9.66], [5.918, 7.465, 6.828], [4.088, 4.281, 7.45], [10.306, 6.548, 5.057], [1.772, 8.353, 12.961], [8.363, 1.619, 7.401], [0.286, 5.98, 8.196], [10.188, 3.472, 10.406], [2.669, 10.062, 5.901], [5.478, 5.08, 12.041], [9.507, 0.617, 8.023], [7.537, 9.067, 8.656], [5.611, 6.534, 8.121], [2.092, 7.518, 5.888], [8.942, 9.605, 8.128], [4.738, 3.371, 6.253], [8.288, 2.156, 11.655], [9.718, 1.092, 9.576], [7.131, 2.637, 7.791], [1.788, 3.089, 7.313], [9.274, 5.214, 12.206], [5.706, 2.26, 7.024], [6.842, 6.506, 5.891], [2.137, 5.005, 16.557], [4.45, 0.179, 8.884], [9.728, 2.013, 10.915], [0.866, 8.209, 14.315], [5.892, 6.133, 13.219], [3.883, 4.902, 11.928], [2.739, 9.503, 10.724], [4.793, 8.228, 9.89], [4.365, 9.003, 12.825], [1.5, 1.634, 13.015], [10.289, 4.997, 11.006], [1.808, 2.898, 5.675], [3.081, 8.616, 6.535], [0.336, 3.049, 18.208], [2.05, 9.01, 23.961], [9.11, 9.584, 16.684], [5.55, 9.008, 23.957], [4.46, 6.505, 15.497], [0.328, 6.933, 19.877], [5.793, 8.878, 16.273], [3.801, 2.61, 23.523], [2.085, 2.74, 20.036], [3.849, 1.588, 19.823], [5.575, 0.237, 20.285], [2.06, 0.168, 16.656], [3.803, 4.08, 22.132], [7.302, 4.078, 22.141], [5.596, 4.268, 18.488], [2.059, 6.567, 23.905], [2.093, 8.037, 20.074], [0.3, 4.082, 22.144], [7.3, 2.606, 23.527], [7.289, 5.441, 18.432], [2.069, 0.224, 20.142], [9.05, 6.566, 23.912], [3.76, 6.883, 19.863], [0.29, 1.694, 19.804], [4.048, 0.224, 18.232], [7.711, 3.394, 14.136], [2.082, 5.462, 20.256], [2.054, 3.758, 23.953], [7.304, 1.353, 21.941], [5.687, 9.368, 18.282], [3.809, 6.608, 21.946], [0.293, 1.356, 21.946], [5.827, 4.05, 16.457], [5.553, 5.197, 22.429], [0.298, 9.328, 22.147], [7.303, 6.606, 21.95], [8.798, 4.252, 16.436], [3.799, 9.328, 22.14], [9.048, 3.757, 23.96], [9.104, 4.267, 18.546], [1.973, 4.241, 18.554], [3.802, 7.859, 23.533], [1.986, 9.571, 18.457], [0.3, 7.861, 23.54], [9.05, 5.198, 22.436], [7.38, 2.901, 18.159], [5.552, 1.314, 23.893], [7.301, 7.858, 23.537], [3.799, 1.353, 21.941], [9.084, 8.014, 20.094], [7.303, 9.325, 22.142], [5.552, 6.564, 23.906], [0.135, 0.577, 15.97], [0.299, 2.61, 23.531], [5.538, 2.77, 19.897], [5.551, 10.442, 22.424], [0.302, 6.609, 21.955], [9.048, 9.009, 23.965], [2.049, 10.445, 22.429], [5.548, 3.756, 23.953], [7.316, 6.835, 19.853], [5.46, 8.004, 19.76], [3.669, 2.896, 18.049], [9.038, 5.489, 20.297], [2.049, 1.318, 23.897], [9.049, 10.445, 22.43], [7.285, 1.553, 19.802], [2.054, 5.198, 22.431], [7.273, 0.176, 18.285], [9.047, 1.315, 23.904], [9.017, 0.182, 20.209], [5.524, 5.504, 20.295], [9.043, 2.754, 20.015], [0.305, 8.396, 18.346], [7.002, 8.786, 13.848], [7.463, 6.538, 15.405], [1.349, 5.158, 11.469], [9.056, 5.384, 14.347], [0.219, 9.665, 14.626], [6.806, 1.051, 13.417], [2.998, 6.635, 16.537], [6.168, 9.858, 12.094], [1.917, 7.798, 15.558], [7.479, 8.224, 18.313], [9.043, 9.4, 18.569], [6.08, 7.374, 14.723], [5.968, 1.454, 16.05], [3.796, 1.511, 16.387], [0.134, 0.388, 18.243], [3.414, 8.059, 17.931], [3.866, 5.549, 18.302], [1.074, 1.855, 14.582], [8.763, 1.529, 15.88], [7.356, 10.337, 15.433], [2.526, 0.375, 12.995], [7.359, 2.995, 16.074]]}, "structure_after_r2SCAN": {"cell_angstrom": [10.5, 10.5, 29.0], "elements": "O Si O Si O O Si Si O Si O Si O O O O Si O O O O Si Si O O O Si O O O O O Si O O O O Si O O O O Si O O Si Si Si O O O Si O O Si O O O O O O Si Si O O O O O Si Si Si Si O O O O O Hf O Hf O Hf O O O O Hf O O O Hf O O O Hf Hf O O O O O Hf O O O Hf O O O O O Hf Hf Hf Hf Hf Hf O O Hf O O O O Hf Hf O Hf O O Hf O Hf O O O O Hf Hf Hf O O O O O O O O O Gd O O Nb Gd O O Nb Nb O Gd O O O O O Gd O Nb", "tags": "110001111000001110101000011001101010100010010100000011001001111111111100121211121111221212211211111221221222122112122122212212122222111122121211111111111111111111111111", "positions_angstrom": [[0.211, 5.491, 18.011], [7.241, 2.456, 12.547], [5.775, 4.204, 5.296], [0.482, 7.724, 5.94], [7.397, 4.171, 7.306], [2.892, 3.776, 9.755], [5.667, 0.956, 9.61], [2.918, 9.39, 12.315], [6.135, 3.501, 11.937], [7.151, 4.893, 5.859], [1.87, 5.605, 8.175], [2.647, 4.184, 8.185], [4.549, 8.046, 6.197], [10.038, 4.964, 7.171], [6.538, 2.301, 9.263], [5.915, 5.827, 10.602], [5.88, 7.046, 9.612], [0.224, 9.252, 5.395], [7.361, 7.802, 9.671], [6.677, 8.81, 7.31], [5.201, 0.962, 11.115], [1.114, 0.074, 5.848], [10.056, 5.0, 5.54], [2.691, 8.866, 8.101], [0.391, 0.531, 7.216], [10.044, 7.193, 13.899], [2.674, 4.177, 11.342], [0.072, 7.45, 7.515], [1.223, 1.496, 5.067], [10.16, 5.942, 9.665], [0.319, 1.379, 12.016], [8.544, 4.627, 5.035], [3.638, 9.375, 9.344], [0.797, 4.043, 5.059], [2.44, 2.872, 12.278], [3.434, 2.932, 5.351], [6.877, 10.272, 9.56], [5.918, 7.465, 6.828], [4.088, 4.281, 7.45], [10.306, 6.548, 5.057], [1.771, 8.373, 12.815], [8.363, 1.619, 7.401], [0.286, 5.98, 8.196], [10.414, 3.439, 10.324], [2.669, 10.062, 5.901], [5.576, 5.018, 11.977], [9.507, 0.617, 8.023], [7.537, 9.067, 8.656], [5.611, 6.534, 8.121], [2.092, 7.518, 5.888], [8.942, 9.605, 8.128], [4.738, 3.371, 6.253], [8.392, 2.195, 11.45], [9.826, 1.053, 9.551], [7.131, 2.637, 7.791], [1.788, 3.089, 7.313], [9.241, 5.085, 12.049], [5.706, 2.26, 7.024], [6.842, 6.506, 5.891], [2.039, 4.896, 16.153], [4.442, 0.205, 8.78], [9.875, 2.013, 10.847], [0.696, 8.264, 14.048], [6.239, 5.943, 13.146], [3.962, 4.932, 11.976], [2.767, 9.568, 10.68], [4.812, 8.28, 9.863], [4.405, 8.917, 12.747], [1.631, 1.635, 12.944], [10.368, 4.96, 10.96], [1.808, 2.898, 5.675], [3.081, 8.616, 6.535], [0.264, 2.974, 17.813], [1.969, 8.934, 23.538], [9.11, 9.499, 16.316], [5.469, 8.931, 23.534], [4.205, 6.493, 14.914], [0.255, 6.834, 19.48], [5.587, 8.92, 15.968], [3.72, 2.534, 23.1], [2.007, 2.67, 19.629], [3.739, 1.531, 19.4], [5.524, 0.137, 19.859], [1.956, -0.04, 16.337], [3.722, 4.004, 21.709], [7.221, 4.002, 21.718], [5.502, 4.208, 18.119], [1.978, 6.49, 23.482], [2.017, 7.939, 19.706], [0.218, 4.006, 21.721], [7.218, 2.529, 23.104], [7.198, 5.371, 18.088], [1.984, 0.154, 19.768], [8.968, 6.49, 23.489], [3.669, 6.788, 19.456], [0.218, 1.646, 19.422], [3.927, 0.146, 17.883], [7.7, 3.349, 13.852], [2.009, 5.372, 19.838], [1.972, 3.682, 23.53], [7.223, 1.277, 21.518], [5.583, 9.362, 18.027], [3.727, 6.532, 21.524], [0.211, 1.28, 21.523], [5.744, 4.114, 16.108], [5.472, 5.121, 22.006], [0.216, 9.252, 21.724], [7.222, 6.53, 21.527], [8.699, 4.295, 16.108], [3.718, 9.252, 21.717], [8.967, 3.681, 23.538], [9.033, 4.217, 18.143], [1.894, 4.152, 18.128], [3.72, 7.783, 23.11], [1.926, 9.457, 18.115], [0.219, 7.785, 23.117], [8.969, 5.122, 22.014], [7.275, 2.87, 17.807], [5.47, 1.238, 23.47], [7.219, 7.782, 23.114], [3.718, 1.277, 21.518], [8.996, 7.903, 19.7], [7.221, 9.249, 21.72], [5.47, 6.488, 23.483], [0.064, 0.571, 15.724], [0.217, 2.534, 23.108], [5.439, 2.67, 19.491], [5.47, 10.366, 22.001], [0.221, 6.532, 21.532], [8.967, 8.933, 23.542], [1.967, 10.369, 22.007], [5.466, 3.68, 23.53], [7.216, 6.772, 19.458], [5.359, 7.92, 19.411], [3.565, 2.811, 17.633], [8.976, 5.414, 19.895], [1.967, 1.242, 23.474], [8.967, 10.369, 22.008], [7.208, 1.506, 19.392], [1.972, 5.122, 22.008], [7.188, 0.156, 17.853], [8.965, 1.239, 23.481], [8.914, 0.113, 19.829], [5.416, 5.417, 19.89], [8.964, 2.671, 19.598], [0.236, 8.318, 18.014], [7.046, 8.694, 13.64], [7.247, 6.654, 15.495], [1.407, 5.177, 11.481], [8.714, 5.552, 14.066], [0.141, 9.782, 14.271], [6.946, 0.956, 13.136], [2.858, 6.563, 16.14], [6.248, 9.722, 11.861], [1.619, 7.75, 15.348], [7.339, 8.201, 17.969], [8.976, 9.32, 18.22], [5.952, 7.442, 14.592], [5.865, 1.48, 15.648], [3.593, 1.386, 15.898], [0.054, 0.328, 17.904], [3.338, 7.965, 17.573], [3.783, 5.474, 17.882], [1.312, 1.876, 14.538], [8.754, 1.523, 15.614], [7.326, 10.329, 15.193], [2.664, 0.368, 12.983], [7.238, 2.984, 15.737]]}, "run_times": ["melt and quench of 2 cells with the learned potential PET-MAD, 64 runs (168 atoms): 2,176 to 6,065 s each on 4 vCPUs (AMD EPYC, Intel Xeon).", "r²SCAN relaxation in VASP, 128 runs (168 atoms): 936 to 8,833 s each on 16 vCPUs (AMD EPYC, Intel Xeon).", "HSE06 single point in VASP, 4 runs (168 atoms): 1,689 to 2,091 s each on 16 vCPUs (AMD EPYC)."]}